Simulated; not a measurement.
{"formula": "Bi3ScS6", "space_group": "R-3", "property": "shifts of the vibrations at Γ with pressure", "method": {"name": "harmonic modes at Γ, from force constants by displacements in r²SCAN+rVV10, in cells with 2% less and more volume, with the shape and atoms relaxed", "program": "The DFT code, with our own scripts for the modes and their slopes", "known_error": "In our tests on 14 insulators without moments, half of 62 measured slopes, all under 10 cm⁻¹ per GPa, were met within 0.4, and nine in ten within 1.1."}, "notes": ["A Grüneisen parameter is −d ln ν/d ln V, and a slope is that times the frequency over the bulk modulus, both at zero pressure and 0 K.", "Under 50 cm⁻¹ neither a Grüneisen parameter nor a slope counts as a value, since a small error in the forces can change them much.", "In our tests, two codes' Grüneisen parameters differed by up to 0.15 for lines above 170 cm⁻¹, and mostly by up to 0.4 for those from 90 to 150, and none under 90 was compared. For a line near 90 cm⁻¹ that pressure softens fast, they were −5.9 and −4.4.", "Polar modes are taken at their transverse frequencies.", "The vibrations are calculated without spin–orbit coupling, which can shift them with such heavy atoms.", "The remaining notes are on the crystal's structure and ground state.", "Without spin–orbit coupling, the gap in r²SCAN+rVV10 of a compound of Pb, Bi or Po can be far wider than the real one, as it is in PbTe and Bi₂Te₃.", "With spin–orbit coupling a gap in r²SCAN+rVV10 is usually too narrow, so it needn't be nearer the real one than the gap without."], "values": {"highest_mode_slope_cm-1_per_GPa": 3.4, "highest_mode_gruneisen_parameter": 0.57, "least_gruneisen_parameter_of_modes_from_50_cm-1": 0.3, "modes": [{"frequency_cm-1": 40, "symmetry": "Eu", "allowed_in": "infrared", "gruneisen_parameter": null, "slope_cm-1_per_GPa": null, "kinetic_energy_and_motion": "Bi 80%, S 16%"}, {"frequency_cm-1": 40, "symmetry": "Au", "allowed_in": "infrared", "gruneisen_parameter": null, "slope_cm-1_per_GPa": null, "kinetic_energy_and_motion": "Bi 86%"}, {"frequency_cm-1": 46, "symmetry": "Ag", "allowed_in": "Raman", "gruneisen_parameter": null, "slope_cm-1_per_GPa": null, "kinetic_energy_and_motion": "Bi 97%"}, {"frequency_cm-1": 47, "symmetry": "Eg", "allowed_in": "Raman", "gruneisen_parameter": null, "slope_cm-1_per_GPa": null, "kinetic_energy_and_motion": "Bi 99%"}, {"frequency_cm-1": 58, "symmetry": "Ag", "allowed_in": "Raman", "gruneisen_parameter": 0.3, "slope_cm-1_per_GPa": 0.3, "kinetic_energy_and_motion": "Bi 97%"}, {"frequency_cm-1": 65, "symmetry": "Eu", "allowed_in": "infrared", "gruneisen_parameter": 0.9, "slope_cm-1_per_GPa": 1.1, "kinetic_energy_and_motion": "Bi 80%"}, {"frequency_cm-1": 71, "symmetry": "Au", "allowed_in": "infrared", "gruneisen_parameter": 1.0, "slope_cm-1_per_GPa": 1.3, "kinetic_energy_and_motion": "Bi 78%"}, {"frequency_cm-1": 83, "symmetry": "Eg", "allowed_in": "Raman", "gruneisen_parameter": 1.0, "slope_cm-1_per_GPa": 1.5, "kinetic_energy_and_motion": "Bi 89%"}, {"frequency_cm-1": 90, "symmetry": "Au", "allowed_in": "infrared", "gruneisen_parameter": 1.0, "slope_cm-1_per_GPa": 1.7, "kinetic_energy_and_motion": "S 85%; stretches Bi–S"}, {"frequency_cm-1": 92, "symmetry": "Ag", "allowed_in": "Raman", "gruneisen_parameter": 0.4, "slope_cm-1_per_GPa": 0.6, "kinetic_energy_and_motion": "Bi 92%"}, {"frequency_cm-1": 102, "symmetry": "Eg", "allowed_in": "Raman", "gruneisen_parameter": 1.0, "slope_cm-1_per_GPa": 1.9, "kinetic_energy_and_motion": "Bi 94%"}, {"frequency_cm-1": 108, "symmetry": "Eu", "allowed_in": "infrared", "gruneisen_parameter": 2.6, "slope_cm-1_per_GPa": 5.0, "kinetic_energy_and_motion": "S 61%, Sc 21%, Bi 19%; stretches Bi–S"}, {"frequency_cm-1": 133, "symmetry": "Eg", "allowed_in": "Raman", "gruneisen_parameter": 0.9, "slope_cm-1_per_GPa": 2.2, "kinetic_energy_and_motion": "S 91%"}, {"frequency_cm-1": 135, "symmetry": "Ag", "allowed_in": "Raman", "gruneisen_parameter": 1.8, "slope_cm-1_per_GPa": 4.3, "kinetic_energy_and_motion": "S 96%; stretches Bi–S"}, {"frequency_cm-1": 135, "symmetry": "Eu", "allowed_in": "infrared", "gruneisen_parameter": 1.5, "slope_cm-1_per_GPa": 3.7, "kinetic_energy_and_motion": "S 70%, Bi 17%; stretches Bi–S"}, {"frequency_cm-1": 144, "symmetry": "Au", "allowed_in": "infrared", "gruneisen_parameter": 0.4, "slope_cm-1_per_GPa": 0.9, "kinetic_energy_and_motion": "S 47%, Sc 46%"}, {"frequency_cm-1": 149, "symmetry": "Au", "allowed_in": "infrared", "gruneisen_parameter": 0.5, "slope_cm-1_per_GPa": 1.4, "kinetic_energy_and_motion": "S 51%, Bi 28%, Sc 20%"}, {"frequency_cm-1": 153, "symmetry": "Eu", "allowed_in": "infrared", "gruneisen_parameter": 1.3, "slope_cm-1_per_GPa": 3.6, "kinetic_energy_and_motion": "S 76%, Bi 17%"}, {"frequency_cm-1": 165, "symmetry": "Eg", "allowed_in": "Raman", "gruneisen_parameter": 1.6, "slope_cm-1_per_GPa": 4.7, "kinetic_energy_and_motion": "S 99%"}, {"frequency_cm-1": 175, "symmetry": "Ag", "allowed_in": "Raman", "gruneisen_parameter": 1.09, "slope_cm-1_per_GPa": 3.5, "kinetic_energy_and_motion": "S 97%; stretches Bi–S"}, {"frequency_cm-1": 177, "symmetry": "Eu", "allowed_in": "infrared", "gruneisen_parameter": 0.64, "slope_cm-1_per_GPa": 2.0, "kinetic_energy_and_motion": "S 85%"}, {"frequency_cm-1": 183, "symmetry": "Eg", "allowed_in": "Raman", "gruneisen_parameter": 0.87, "slope_cm-1_per_GPa": 2.9, "kinetic_energy_and_motion": "S 99%; stretches Bi–S"}, {"frequency_cm-1": 189, "symmetry": "Au", "allowed_in": "infrared", "gruneisen_parameter": 0.75, "slope_cm-1_per_GPa": 2.5, "kinetic_energy_and_motion": "S 74%, Sc 23%; stretches Bi–S"}, {"frequency_cm-1": 193, "symmetry": "Ag", "allowed_in": "Raman", "gruneisen_parameter": 0.47, "slope_cm-1_per_GPa": 1.6, "kinetic_energy_and_motion": "S 96%; stretches Bi–S"}, {"frequency_cm-1": 207, "symmetry": "Au", "allowed_in": "infrared", "gruneisen_parameter": 0.41, "slope_cm-1_per_GPa": 1.5, "kinetic_energy_and_motion": "S 69%, Sc 30%"}, {"frequency_cm-1": 208, "symmetry": "Eu", "allowed_in": "infrared", "gruneisen_parameter": 0.6, "slope_cm-1_per_GPa": 2.2, "kinetic_energy_and_motion": "S 54%, Sc 39%"}, {"frequency_cm-1": 224, "symmetry": "Eg", "allowed_in": "Raman", "gruneisen_parameter": 1.24, "slope_cm-1_per_GPa": 5.0, "kinetic_energy_and_motion": "S 98%; stretches Bi–S"}, {"frequency_cm-1": 227, "symmetry": "Au", "allowed_in": "infrared", "gruneisen_parameter": 0.79, "slope_cm-1_per_GPa": 3.2, "kinetic_energy_and_motion": "S 94%; stretches Bi–S"}, {"frequency_cm-1": 231, "symmetry": "Ag", "allowed_in": "Raman", "gruneisen_parameter": 0.58, "slope_cm-1_per_GPa": 2.4, "kinetic_energy_and_motion": "S 98%; stretches Bi–S"}, {"frequency_cm-1": 243, "symmetry": "Eu", "allowed_in": "infrared", "gruneisen_parameter": 0.58, "slope_cm-1_per_GPa": 2.5, "kinetic_energy_and_motion": "S 60%, Sc 38%"}, {"frequency_cm-1": 272, "symmetry": "Eg", "allowed_in": "Raman", "gruneisen_parameter": 1.22, "slope_cm-1_per_GPa": 6.0, "kinetic_energy_and_motion": "S 98%; stretches Bi–S"}, {"frequency_cm-1": 279, "symmetry": "Au", "allowed_in": "infrared", "gruneisen_parameter": 1.77, "slope_cm-1_per_GPa": 8.9, "kinetic_energy_and_motion": "S 63%, Sc 36%; stretches Sc–S"}, {"frequency_cm-1": 289, "symmetry": "Eu", "allowed_in": "infrared", "gruneisen_parameter": 1.74, "slope_cm-1_per_GPa": 9.1, "kinetic_energy_and_motion": "S 63%, Sc 36%; stretches Sc–S"}, {"frequency_cm-1": 291, "symmetry": "Au", "allowed_in": "infrared", "gruneisen_parameter": 1.54, "slope_cm-1_per_GPa": 8.1, "kinetic_energy_and_motion": "S 73%, Sc 26%; stretches Sc–S"}, {"frequency_cm-1": 304, "symmetry": "Eg", "allowed_in": "Raman", "gruneisen_parameter": 0.71, "slope_cm-1_per_GPa": 3.9, "kinetic_energy_and_motion": "S 98%; stretches Bi–S"}, {"frequency_cm-1": 307, "symmetry": "Eu", "allowed_in": "infrared", "gruneisen_parameter": 1.17, "slope_cm-1_per_GPa": 6.5, "kinetic_energy_and_motion": "S 83%, Sc 16%; stretches Bi–S and Sc–S"}, {"frequency_cm-1": 311, "symmetry": "Ag", "allowed_in": "Raman", "gruneisen_parameter": 1.56, "slope_cm-1_per_GPa": 8.8, "kinetic_energy_and_motion": "S 100%; stretches Bi–S and Sc–S"}, {"frequency_cm-1": 333, "symmetry": "Ag", "allowed_in": "Raman", "gruneisen_parameter": 0.57, "slope_cm-1_per_GPa": 3.4, "kinetic_energy_and_motion": "S 99%"}], "bulk_modulus_GPa": 55, "percent_change_of_axes_for_1_percent_of_volume": {"a": 0.43, "c": 0.14}}, "structure": {"cell": {"a": 11.742, "c": 13.084}, "sites": [["Bi", "18f", 0.0562, 0.2656, 0.1986], ["Sc", "3a", 0, 0, 0], ["Sc", "3b", 0, 0, 0.5], ["S", "18f", 0.0297, 0.1985, 0.3957], ["S", "18f", 0.0323, 0.1896, 0.8828]], "relaxed_in": "r²SCAN+rVV10", "starting_structure": "a calculated one from the Alexandria database"}, "ground_state": {"method": "r²SCAN+rVV10", "program": "dft", "energy_above_hull_meV_per_atom": 62, "magnetic_order": "none"}, "notes_on_the_results": {"notes": ["A separate calculation of its harmonic spectrum, by frozen waves, found no imaginary mode at its own wavevectors."]}, "run_times": {"this_property": ["r²SCAN+rVV10 relaxation in a fixed cell, 5 runs (20 atoms, 81 k-points): from 6 s (1 step) to 20 s (5 steps) on 16 vCPUs (AMD EPYC), summing to 79 s.", "r²SCAN+rVV10 finite-difference Γ-point phonons with their ground state, 3 runs (20 atoms, 32 k-points): 82 s to 2.9 min each on 16 vCPUs, summing to 6.4 min.", "Together these used 2.1 vCPU-hours."]}}